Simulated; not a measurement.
{"material": "amorphous AlNbO₄ on monolayer WS₂", "family": "amorphous insulators on monolayer channels", "design": {"channel": "WS2", "host": "Al", "guest": "Nb", "share": 0.5, "nitrogen": 0}, "what": "one cell of amorphous AlNbO₄", "formula": "Al18Nb18O72", "method": "Quenched from the melt with the learned potential PET-MAD, which also gave the vibrations, and relaxed with its cell in r²SCAN (our DFT code). The gap with vibrations is from one snapshot, so its difference from the gap at rest is noisy. A gap is at Γ. It passes over one filled level for every 20 anions, and up to as many empty ones that are spread over fewer than ten atoms. Our DFT code is version 0.2.0, and VASP is version 6.6.1, in our patched build r10. PET-MAD gives forces in two ways, as the gradient of its energy and by a quicker direct prediction, which needn't agree with it. This cell was quenched with the gradient, and the glasses in the method's own check against measurements with the direct forces. The optical permittivity is from r²SCAN in VASP.", "check_against_measurements": {"summary": "This method failed its check, against 20 barriers for holes by photoemission on MoS₂ and WS₂ of one or more layers. A change of insulator was 1.31 eV off (root mean square), where 0.5 was allowed and predicting no change gives 1.28. The values were 1.0 eV off, and the worst, one each of TiO₂ and ZnO, 2.5 eV. Three changes of channel on silica were 0.95 eV off, against 0.57. Six conduction edges by internal photoemission were from 0.4 eV too low to 1.4 eV too high. These figures are from before hydrogen was tethered to the anions in the melt. The channel's gap, which the barrier for electrons subtracts, is unchecked, as are the density, the permittivity and the bonds.", "properties": {}}, "caveats": ["By our own rule, a cell is partly crystallised if its cations' strongest Bragg peak is over half a perfect crystal's. Glassy ones have 0.15 to 0.4 of it, and some lie between.", "The hybrid's gaps of these glasses can miss those of real films by about 2 eV either way. Silica's is 9.9 eV against a measured 8.9 (Afanas'ev and Stesmans, 2000)."], "quench_ps": 13.8, "partly_crystallised": false, "density_g_cm3": 3.753, "optical_permittivity_zz": 3.455, "gap_ev": {"r2scan": 3.829, "hse06": 4.943, "dielectric_dependent_pbe0": 6.087, "dielectric_dependent_pbe0_with_vibrations": 5.785}, "cations": {"Al": {"anions_around": 4.444, "median_bond_angstrom": 1.789}, "Nb": {"anions_around": 5.667, "median_bond_angstrom": 1.992}}, "largest_force_left_ev_angstrom": 0.052, "structure_from_learned_potential": {"lattice_angstrom": [[11.438, 0.0, 0.0], [0.0, 11.438, 0.0], [0.0, 0.0, 11.438]], "sites_fractional": [["Al", 0.11, 0.6291, 0.4231], ["O", 0.4891, 0.0977, 0.0331], ["O", 0.2816, 0.9707, 0.3301], ["Al", 0.2983, 0.889, 0.7509], ["O", 0.022, 0.0363, 0.3355], ["O", 0.918, 0.6919, 0.723], ["O", 0.2439, 0.1588, 0.0614], ["Nb", 0.3758, 0.1723, 0.16], ["O", 0.7284, 0.1973, 0.1462], ["O", 0.135, 0.3764, 0.2148], ["O", 0.4148, 0.3136, 0.1388], ["O", 0.6797, 0.7982, 0.1018], ["O", 0.5164, 0.5379, 0.4265], ["O", 0.7979, 0.0177, 0.5349], ["Nb", 0.6576, 0.1884, 0.2892], ["Al", 0.8686, 0.9169, 0.6323], ["Nb", 0.7747, 0.7805, 0.2303], ["O", 0.0484, 0.4347, 0.9669], ["Al", 0.8487, 0.1393, 0.7982], ["Nb", 0.3298, 0.6618, 0.0729], ["O", 0.2514, 0.7895, 0.1731], ["Al", 0.0377, 0.5997, 0.6914], ["Nb", 0.6723, 0.4443, 0.9256], ["O", 0.3883, 0.5851, 0.6471], ["O", 0.6622, 0.7217, 0.8537], ["O", 0.1675, 0.2245, 0.6822], ["O", 0.0915, 0.0818, 0.8707], ["Nb", 0.03, 0.3115, 0.6041], ["O", 0.2992, 0.5411, 0.9643], ["O", 0.0128, 0.4508, 0.7162], ["O", 0.4587, 0.7331, 0.009], ["O", 0.7341, 0.1757, 0.7015], ["Al", 0.1483, 0.5523, 0.9431], ["Al", 0.099, 0.7922, 0.8401], ["O", 0.6377, 0.5564, 0.0328], ["Nb", 0.4058, 0.7268, 0.574], ["O", 0.9591, 0.8814, 0.5124], ["O", 0.7735, 0.1293, 0.9322], ["O", 0.2254, 0.5448, 0.3674], ["Nb", 0.5901, 0.8938, 0.7005], ["Al", 0.6568, 0.6024, 0.4527], ["O", 0.8263, 0.3595, 0.9692], ["Al", 0.0304, 0.3538, 0.1037], ["Nb", 0.0734, 0.8143, 0.1008], ["Nb", 0.7729, 0.185, 0.5444], ["Nb", 0.3459, 0.2062, 0.6947], ["O", 0.5173, 0.113, 0.2656], ["Al", 0.3813, 0.5635, 0.3485], ["O", 0.4382, 0.8238, 0.7345], ["O", 0.8156, 0.614, 0.1788], ["Nb", 0.1967, 0.3617, 0.3627], ["Nb", 0.1669, 0.074, 0.3884], ["Al", 0.1113, 0.8351, 0.5474], ["O", 0.6231, 0.2151, 0.4818], ["Nb", 0.7608, 0.6562, 0.7382], ["O", 0.9865, 0.578, 0.3521], ["O", 0.9928, 0.2074, 0.0587], ["O", 0.0938, 0.6688, 0.5706], ["O", 0.5589, 0.7659, 0.5612], ["O", 0.5565, 0.0077, 0.6096], ["O", 0.7977, 0.9261, 0.2963], ["O", 0.1148, 0.6363, 0.8184], ["O", 0.6119, 0.9766, 0.8465], ["O", 0.3708, 0.7212, 0.4026], ["O", 0.3539, 0.3596, 0.7467], ["O", 0.365, 0.3938, 0.3797], ["O", 0.0894, 0.8804, 0.7087], ["O", 0.1435, 0.7814, 0.3967], ["O", 0.3932, 0.5854, 0.1977], ["O", 0.1037, 0.4271, 0.5036], ["Nb", 0.5084, 0.3489, 0.4594], ["O", 0.2766, 0.0419, 0.7296], ["O", 0.9513, 0.7891, 0.1984], ["O", 0.6962, 0.7163, 0.3571], ["O", 0.7068, 0.5993, 0.6002], ["O", 0.4747, 0.1626, 0.7915], ["O", 0.548, 0.4019, 0.6031], ["O", 0.7507, 0.8309, 0.6763], ["O", 0.2705, 0.8234, 0.6038], ["O", 0.267, 0.2007, 0.3027], ["O", 0.9136, 0.0069, 0.7507], ["O", 0.8084, 0.5099, 0.8243], ["O", 0.0957, 0.9745, 0.1031], ["O", 0.239, 0.8344, 0.8789], ["O", 0.9049, 0.3759, 0.1911], ["O", 0.9417, 0.2627, 0.7864], ["Al", 0.2723, 0.8189, 0.3226], ["Al", 0.9317, 0.4021, 0.8533], ["O", 0.118, 0.2346, 0.4491], ["O", 0.9824, 0.1441, 0.6014], ["O", 0.5704, 0.4994, 0.8113], ["O", 0.8744, 0.3202, 0.5421], ["Al", 0.4598, 0.4662, 0.7138], ["O", 0.5977, 0.3394, 0.3122], ["Al", 0.1082, 0.1027, 0.0227], ["Al", 0.8346, 0.2222, 0.0412], ["Nb", 0.5839, 0.1282, 0.9119], ["Al", 0.887, 0.9909, 0.4021], ["O", 0.7498, 0.4894, 0.3963], ["O", 0.6028, 0.2983, 0.9439], ["O", 0.8044, 0.1463, 0.3695], ["O", 0.0016, 0.8126, 0.9553], ["Al", 0.609, 0.7089, 0.9985], ["O", 0.3955, 0.2306, 0.5434], ["O", 0.1554, 0.0062, 0.5362], ["Nb", 0.8622, 0.5049, 0.2833], ["Nb", 0.0893, 0.061, 0.7116], ["O", 0.1405, 0.6546, 0.0576]]}, "structure_after_r2scan": {"lattice_angstrom": [[11.344, 0.096, -0.155], [0.096, 11.536, 0.179], [-0.155, 0.179, 11.197]], "sites_fractional": [["Al", 0.1022, 0.6407, 0.4149], ["O", 0.4803, 0.0907, 0.0431], ["O", 0.2866, 0.9846, 0.332], ["Al", 0.2849, 0.8709, 0.7626], ["O", 0.0427, 0.0511, 0.3457], ["O", 0.9436, 0.6989, 0.7428], ["O", 0.2305, 0.1412, 0.0832], ["Nb", 0.3729, 0.1723, 0.1655], ["O", 0.7173, 0.1667, 0.1219], ["O", 0.1311, 0.3828, 0.2229], ["O", 0.4016, 0.3098, 0.1188], ["O", 0.6871, 0.7858, 0.1011], ["O", 0.5119, 0.5816, 0.4289], ["O", 0.7966, 0.0274, 0.5137], ["Nb", 0.6618, 0.1984, 0.2717], ["Al", 0.8584, 0.9263, 0.6186], ["Nb", 0.7847, 0.7791, 0.2348], ["O", 0.0459, 0.4273, 0.9759], ["Al", 0.8455, 0.1451, 0.7796], ["Nb", 0.3274, 0.6839, 0.0525], ["O", 0.2424, 0.8047, 0.164], ["Al", 0.0498, 0.5929, 0.6893], ["Nb", 0.6654, 0.4365, 0.9197], ["O", 0.38, 0.5771, 0.6407], ["O", 0.6651, 0.7174, 0.8513], ["O", 0.1591, 0.212, 0.6938], ["O", 0.0798, 0.0759, 0.8826], ["Nb", 0.0391, 0.3178, 0.6014], ["O", 0.3075, 0.5451, 0.9723], ["O", 0.0061, 0.451, 0.7123], ["O", 0.4632, 0.7456, 0.9917], ["O", 0.7392, 0.188, 0.6712], ["Al", 0.1534, 0.5384, 0.9583], ["Al", 0.0858, 0.7676, 0.8417], ["O", 0.629, 0.5487, 0.0246], ["Nb", 0.4027, 0.7224, 0.5774], ["O", 0.9583, 0.8863, 0.5107], ["O", 0.7748, 0.124, 0.9134], ["O", 0.2201, 0.5569, 0.3618], ["Nb", 0.59, 0.8839, 0.722], ["Al", 0.6487, 0.6464, 0.479], ["O", 0.8241, 0.3507, 0.9696], ["Al", 0.0161, 0.3508, 0.1184], ["Nb", 0.0668, 0.8032, 0.1038], ["Nb", 0.7996, 0.1983, 0.5204], ["Nb", 0.3384, 0.1811, 0.699], ["O", 0.5211, 0.1259, 0.2758], ["Al", 0.3732, 0.5882, 0.3413], ["O", 0.4329, 0.8139, 0.7374], ["O", 0.799, 0.598, 0.2107], ["Nb", 0.2135, 0.3719, 0.3662], ["Nb", 0.1864, 0.0894, 0.4101], ["Al", 0.1091, 0.8386, 0.5485], ["O", 0.6547, 0.2588, 0.4499], ["Nb", 0.7832, 0.6646, 0.7492], ["O", 0.9744, 0.5623, 0.3804], ["O", 0.9848, 0.2047, 0.0722], ["O", 0.0903, 0.6728, 0.5666], ["O", 0.5647, 0.7513, 0.5729], ["O", 0.5598, 0.9955, 0.6215], ["O", 0.8213, 0.9285, 0.2754], ["O", 0.1278, 0.616, 0.8216], ["O", 0.6116, 0.965, 0.8657], ["O", 0.3605, 0.7393, 0.4037], ["O", 0.3501, 0.34, 0.7303], ["O", 0.3885, 0.4208, 0.3582], ["O", 0.0983, 0.8749, 0.7217], ["O", 0.1346, 0.7923, 0.389], ["O", 0.3956, 0.6219, 0.1923], ["O", 0.1451, 0.4254, 0.5274], ["Nb", 0.5562, 0.4093, 0.4143], ["O", 0.2704, 0.0258, 0.7575], ["O", 0.9554, 0.7541, 0.2094], ["O", 0.7113, 0.7389, 0.3748], ["O", 0.7416, 0.6095, 0.6062], ["O", 0.4837, 0.1493, 0.794], ["O", 0.523, 0.3846, 0.5709], ["O", 0.756, 0.8357, 0.6828], ["O", 0.2654, 0.8153, 0.6076], ["O", 0.2838, 0.2187, 0.3157], ["O", 0.9119, 0.0099, 0.7389], ["O", 0.8115, 0.5132, 0.8337], ["O", 0.0612, 0.9635, 0.1095], ["O", 0.2343, 0.8021, 0.8966], ["O", 0.8957, 0.3756, 0.2124], ["O", 0.9402, 0.2646, 0.7828], ["Al", 0.263, 0.8368, 0.3163], ["Al", 0.9309, 0.3994, 0.8552], ["O", 0.1195, 0.2484, 0.4444], ["O", 0.9751, 0.1551, 0.5913], ["O", 0.57, 0.4783, 0.7883], ["O", 0.8948, 0.3424, 0.5051], ["Al", 0.4513, 0.4448, 0.6927], ["O", 0.6177, 0.356, 0.2559], ["Al", 0.0934, 0.0943, 0.0391], ["Al", 0.8305, 0.2077, 0.0297], ["Nb", 0.5831, 0.1202, 0.9257], ["Al", 0.8985, 0.0019, 0.3868], ["O", 0.7064, 0.4981, 0.4185], ["O", 0.6, 0.2913, 0.9455], ["O", 0.8189, 0.152, 0.3457], ["O", 0.9908, 0.7992, 0.9556], ["Al", 0.61, 0.7021, 0.9978], ["O", 0.3406, 0.1603, 0.5438], ["O", 0.1532, 0.0039, 0.5517], ["Nb", 0.8465, 0.4884, 0.3168], ["Nb", 0.0842, 0.0556, 0.7214], ["O", 0.1384, 0.6457, 0.0652]]}, "run_times": ["r²SCAN and HSE06 on the channel in our DFT code, 2 runs (3 to 12 atoms): 22 to 28 s each on 16 vCPUs (AMD EPYC, Intel Xeon).", "melt and quench of the film with PET-MAD, 16 runs (132 atoms): 2,175 to 5,385 s each on 4 vCPUs (AMD EPYC).", "relaxation of the sheet on the film with PET-MAD and D3, 16 runs (168 atoms): 297 to 723 s each on 4 vCPUs (AMD EPYC, Intel Xeon).", "r²SCAN+rVV10 relaxation of the stack in our DFT code, 16 runs (168 atoms): 68 to 136 s each on 16 vCPUs (AMD EPYC, Intel Xeon).", "melt, quench and vibrations of the glass with PET-MAD, on its energy's gradient, 6 runs (108 atoms): 4,153 to 4,322 s each on 4 vCPUs (AMD EPYC).", "r²SCAN relaxation of the glass in our DFT code, 6 runs (108 atoms): 162 to 330 s each on 16 vCPUs (AMD EPYC, Intel Xeon).", "levels of the glass in our DFT code, once with HSE06 and twice with dielectric-dependent PBE0, 6 runs (108 atoms): 221 to 320 s each on 16 vCPUs (AMD EPYC, Intel Xeon)."]}